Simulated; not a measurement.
{"formula": "AuSbI4", "space_group": "C2/c", "property": "Mössbauer parameters", "of": {"nucleus": "121Sb"}, "method": {"name": "r²SCAN+rVV10", "program": "dft", "known_error": "In our tests its isomer shifts missed 16 measured ones by 0.5 mm/s on average, and its quadrupole couplings missed 83 measured ones of various elements, three of them Sb's, by 10% in the median."}, "notes": ["The parameters are for atoms at rest. Velocities are for the γ ray of 37.13 keV. The coupling is eQVzz, for the ground level's tabulated quadrupole moment Q of −543 mb (Stone, IAEA, INDC(NDS)-0833, 2021).", "The isomer shift is against InSb, from the density at the nucleus by a straight line that is fitted to the measured shifts of 16 sites. In our tests that line put InSb itself at +0.47 mm/s, and not at zero. How well it ranks similar crystals hasn't been tested.", "Spin–orbit coupling is left out, which can move the gradients at and beside Au, Sb and I. In our tests it moved some heavy elements' by next to nothing, and Bi's in Bi₂Se₃ by over half.", "The remaining notes are on the crystal's structure and ground state.", "In our tests on compounds of Rh, Ir, Pd, Pt or Au with oxygen or a halogen, the gap in r²SCAN+rVV10 was typically 30 to 50% narrower than HSE06's, which may itself be too wide.", "With spin–orbit coupling a gap in r²SCAN+rVV10 is usually too narrow, so it needn't be nearer the real one than the gap without."], "structure": {"cell": {"a": 7.059, "b": 20.969, "c": 7.397, "beta": 95.09}, "sites": [["Au", "4e", 0, 0.1538, 0.25], ["Sb", "4e", 0, 0.552, 0.25], ["I", "8f", 0.2497, 0.4494, 0.4392], ["I", "8f", 0.2286, 0.3435, 0.9583]], "relaxed_in": "r²SCAN+rVV10", "starting_structure": "a calculated one from the Alexandria database"}, "values": {"sites": {"Sb": {"isomer_shift_mm_per_s": -8.34, "quadrupole_coupling_mm_per_s": -0.67, "Vzz_1e21_V_per_m2": 1.52, "asymmetry": 0.05, "Vzz_axis": "towards a neighbouring I"}}}, "ground_state": {"method": "r²SCAN+rVV10", "program": "dft", "energy_above_hull_meV_per_atom": 81, "magnetic_order": "none"}, "notes_on_the_results": {"notes": ["By Löwdin's projections, Sb's valence shell holds 1.98 s and 2.45 p electrons, of which the p orbital along the axis of Vzz holds 0.80 electrons, and the two across it 0.82 each on average. These counts move charge from anions to cations, so they compare only between sites with like neighbours, and to about 0.03 electron. In our tests an imbalance of under 0.2 electron followed the gradient poorly. In a few test crystals an s electron was worth about −19 mm/s of shift, and a p electron +1."]}, "run_times": {"this_property": ["r²SCAN+rVV10 single point with electric field gradients (12 atoms, 72 k-points): 10 s on 16 vCPUs (AMD EPYC).", "r²SCAN+rVV10 single point (12 atoms, 72 k-points): 37 s on 16 vCPUs (Intel Xeon).", "Together these used 13 vCPU-minutes."]}}